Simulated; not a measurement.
{"property": "core-level binding energies and their shifts (XPS)", "surface": "GaN(0001), with OH on three in four of the top Ga atoms and H₂O on the rest", "species": "What this step leaves on the surface.", "step": "First ligand exchange, on GaN(0001), with OH on three in four of the top Ga atoms and H₂O on the rest: HfCl₄ binds at O–H and loses Cl as HCl", "equation": "O–H* + HfCl₄ → O–HfCl₃* + HCl", "notation": "A star marks what is bound to the surface.", "molecules": ["HfCl₄, hafnium tetrachloride", "HCl, hydrogen chloride"], "structure_from": "r²SCAN+rVV10 in our DFT code relaxed it, after a search with a learned potential. Nothing here shows that the step occurs, and the product may have lower forms.", "series": ["Core levels after a step on several surfaces: HfCl₄ binds at X–H and loses Cl as HCl, changing the surface", "Core levels after a step on GaN(0001), with OH on three in four of the top Ga atoms and H₂O on the rest: MCl₄ binds at O–H and loses Cl as HCl, changing the central atom M", "Core levels after a step on GaN(0001), with OH on three in four of the top Ga atoms and H₂O on the rest: HfL₄ binds at O–H and loses L as HL, changing the ligand L"], "slab": "The slab was cut from the bulk crystal, with 4 bilayers, and H on three in four of the back's N atoms, which fills its bands. The lowest 2 bilayers and those H are held. The top's arrangement is the lowest in DFT of several that annealing with the learned potential PET-MAD-S proposed. Here its cell has 48 N, 48 Ga, 12 O, 23 H, Hf and 3 Cl in all, on 1.05 nm², which makes 0.95 of the added species per nm². The slab is undoped, so the field of the crystal's spontaneous polarisation isn't screened by carriers. The clean face is metastable, as a rearranged form of a slab of 132 atoms lies about 0.3 eV lower in r²SCAN+rVV10.", "definition": "A binding energy is the energy that takes one electron out of that atom's core shell, with the other electrons relaxed and the nuclei held, as in the main line of an X-ray photoelectron spectrum (XPS). It counts from the clean face's vacuum level, with the substrate's own lines held where they are on the clean face, as spectra are aligned in practice. A measured spectrum counts from the sample's Fermi level, and so lies several eV lower, so it's the distances between the lines here, the substrate's included, that compare with one. A shift is this line less the other, so that a positive one is a higher binding energy. Its initial-state part is the change in the depth of the shell's Kohn–Sham level without a hole, and its final-state part is the rest, which is negative where the hole is better screened. Satellites, multiplets and vibrations are left out.", "method": "Plane-wave PAW DFT in VASP 6.6.1, in r²SCAN, HSE06 and PBEsol, all on that one structure, with a cutoff of 450 eV, real-space projectors, Gaussian smearing of 0.05 eV, a shifted 2×2 mesh, and the Coulomb kernel cut off across the vacuum. The PAW files are N_GW, Ga_d, O, H, Hf_sv_GW and Cl_GW. Each energy is the difference of two self-consistent total energies, with and without the hole (ΔSCF). The hole is spherical and has no spin, and the rest of the core is frozen. The runs have no spin. The electron leaves the slab. Our own classical correction turns the thin slab, with a hole in every cell, into a thick solid with one hole. It treats the hole as a charge in a layered dielectric (after Komsa and Pasquarello, Phys. Rev. Lett. 110, 095505, 2013), whose permittivity is the slab's own answer to a field in r²SCAN. With a hole the bands' fillings are held, with few or no empty bands, so VASP's warnings of too few bands and of their order are expected. The energy is minimised until a step gains under 3 meV, or for at most 16 steps (twice, if those still gain over 30), in PBEsol from the ground state's orbitals, and then in each other functional from the last one's. That aims at the state which grows out of the ground state, though where the hole pulls an empty level down, electrons can drift into it. HSE06 took one point of that mesh, plus r²SCAN's change from there to the whole mesh. Charges are Bader's, from critic2, and count the hole's own. They're only a rough guide to a shift, since a hole makes its atom's basin swell, and the border between two atoms of one element moves easily. So a species' gain of Bader electrons overstates what the hole draws from the slab, most of all where its atom is bonded to the surface. A bond here is a distance within about 0.4 Å of the sum of two covalent radii.", "scale": "The calculation gives only differences, so each functional is made to match one measured line of each element, which no shift depends on: Hf 4f7/2 at 14.2 eV from the Fermi level in hafnium (as given by the X-Ray Data Booklet), with HSE06 made to match r²SCAN on HfCl4 gas instead; Cl 2p3/2 at 207.39 eV in HCl gas (as given by Beach, 1985); O 1s at 539.9 eV in H2O gas (as given by Ozaki et al., 2016); Ga 2p3/2 at 1116.4 eV from the Fermi level in gallium (as given by the X-Ray Data Booklet), with HSE06 made to match r²SCAN on GaMe3 gas instead; N 1s at 405.52 eV in NH3 gas (as given by Jana and Herbert, 2023). ", "known_errors": "Our lab check was on OH, water and small molecules on oxides, half of them on TiO₂. r²SCAN missed 14 measured shifts between two lines of one element in one sample by 0.30 eV on average, or 11% of their mean size (HSE06 by 0.31 eV and PBEsol by 0.29 eV), and by 1.1 at most, and had the right sign in 14 of the 14 of 0.2 eV or more. It missed 4 distances between lines of unlike elements by 0.34 eV on average, or 0.16% (HSE06 by 0.26 eV and PBEsol by 0.53 eV), and by 0.5 at most. That met our own marks. It had no case like this one, with such a species on this sort of substrate, so these values' errors may be larger. A transition metal's own line in a compound is less sure: r²SCAN missed 6 measured shifts of Ti, Cr, Fe and Co between gases by 0.45 eV on average, or 18% (HSE06 by 0.30 eV). The scale of Hf and Ga is set in a metallic crystal, and carries over to other materials less well. On such scales r²SCAN's binding energies of gases were off from measurements by -0.1 to +0.1 eV for Sn, -1.2 to -0.3 eV for Ti, -1.1 to -0.3 eV for Cr, +0.3 to +0.4 eV for Fe and +0.2 to +0.9 eV for Co (at most 0.3%), and no other element was tested. A distance between such a line and another element's has that error too, and shifts between like compounds should be surer. On the molecules by which we chose the PAW files, r²SCAN's shifts differed on average from those of all-electron PySCF, whose whole core relaxes, by 0.04 eV for Hf (2%; 3 molecules; 0.25 eV in the final-state part alone), 0.09 eV for Cl (3%; 7 molecules; 0.03 eV in the final-state part alone), 0.03 eV for O (2%; 8 molecules; 0.05 eV in the final-state part alone), 0.04 eV for Ga (2%; 4 molecules; 0.29 eV in the final-state part alone) and 0.04 eV for N (1%; 8 molecules; 0.02 eV in the final-state part alone). In tests on a few insulators and semiconductors, a line moved by 0.03 eV on average and 0.16 at most with the holes twice as far apart, at the same coverage (21 holes, in PBEsol); by 0.03 eV on average and 0.10 at most with a thicker slab (9 holes, in PBEsol); by 0.01 eV on average and 0.08 at most with a finer k-mesh (15 holes, in PBEsol); by 0.03 eV on average and 0.13 at most with a cutoff of 600 eV and exact projectors (9 holes, in r²SCAN). Between our thin slabs of one compound, the distance of the substrate's own lines from each other varies by up to about 0.4 eV (0.7 in SrTiO₃). No shift of a surface species from a free molecule was checked against measurements, and such a one also has the error of the face's vacuum level. The lines are for this coverage, and include the field of the species in the other cells. In three PBEsol tests outside metals, a quarter of the coverage moved a line by 0.14 to 0.37 eV, or 14 to 27% of the species' change to the vacuum level. A line also depends on its structure: bonds 0.02 Å shorter moved one molecule's Hf 4f by 0.22 eV.", "doubts_on_the_structure": ["Each line's atom is described by its bonds in the structure that was used."], "substrate": {"about": "Its own lines are of a hole on one atom near the clean slab's middle, which is only 6 Å under its outermost atoms, moved by their initial-state shifts to the mean of that element's atoms there.", "doubt": "This polar slab has a field of its own, which tilted the inner levels by about 0.12 eV a bilayer in a PBEsol test of one ending. That lowers the top's lines against the substrate's own by roughly 0.2 eV, which isn't taken out, and can be most of a shift.", "binding_energy_eV": {"Ga 2p3/2": {"r²SCAN": 1122.23, "HSE06": 1122.35, "PBEsol": 1122.02}, "N 1s": {"r²SCAN": 402.21, "HSE06": 402.36, "PBEsol": 402.37}}, "standard_deviation_of_those_atoms'_levels_in_r²SCAN_eV": {"Ga": 0.08, "N": 0.02}, "electronic_permittivity_in_the_slab's_middle_in_r²SCAN": 5.4, "change_of_the_vacuum_level_from_the_clean_face's_in_r²SCAN_eV": 1.32}, "lines": [{"line": "Hf 4f7/2", "atom": "Hf1", "which_is": "Hf in Cl3Hf, bonded to 3 Cl, and to 3 O of the surface", "atoms_like_it_with_itself": 1, "bond_lengths_ang": {"Cl": [2.34, 2.4, 2.42], "surface O": [2.13, 2.18, 2.21]}, "height_over_the_clean_face's_outermost_heavy_atom_ang": 1.4, "binding_energy_eV": {"r²SCAN": 22.04, "HSE06": 22.07, "PBEsol": 21.58}, "shifts": [{"from": "free HfCl4's Hf bonded to 4 Cl", "eV": {"r²SCAN": -2.23, "HSE06": -2.2, "PBEsol": -2.3}, "initial-state_part_in_r²SCAN_eV": -1.12, "final-state_part_in_r²SCAN_eV": -1.11}], "in_r²SCAN": {"bader_charge_without_and_with_the_hole_e": [2.55, 2.6], "species'_gain_of_bader_electrons_with_the_hole": 0.34, "correction_for_the_hole's_images_already_included_eV": 3.59}}, {"line": "Cl 2p3/2", "atom": "Cl2", "which_is": "Cl in Cl3Hf, bonded to Hf", "atoms_like_it_with_itself": 3, "bond_lengths_ang": {"Hf": [2.42]}, "hydrogen_bonds": ["accepted from O, 2.09 Å from the H"], "height_over_the_clean_face's_outermost_heavy_atom_ang": 2.5, "binding_energy_eV": {"r²SCAN": 203.38, "HSE06": 203.4, "PBEsol": 203.4}, "shifts": [{"from": "free HfCl4's Cl bonded to Hf", "eV": {"r²SCAN": -2.75, "HSE06": -2.74, "PBEsol": -2.74}, "initial-state_part_in_r²SCAN_eV": -1.68, "final-state_part_in_r²SCAN_eV": -1.07}], "in_r²SCAN": {"bader_charge_without_and_with_the_hole_e": [-0.65, 0.07], "species'_gain_of_bader_electrons_with_the_hole": 0.18, "range_of_the_like_atoms'_initial-state_shifts_from_this_one_eV": [-0.12, 0.02], "correction_for_the_hole's_images_already_included_eV": 3.69}}, {"line": "O 1s", "atom": "O3", "which_is": "surface O bonded to H and Ga, and to Hf of the species", "atoms_like_it_with_itself": 3, "bond_lengths_ang": {"H": [0.99], "Ga": [1.88], "species Hf": [2.18]}, "hydrogen_bonds": ["donated to O, 1.98 Å from the H"], "height_over_the_clean_face's_outermost_heavy_atom_ang": 0.0, "binding_energy_eV": {"r²SCAN": 536.8, "HSE06": 536.82, "PBEsol": 536.73}, "in_r²SCAN": {"bader_charge_without_and_with_the_hole_e": [-1.33, null], "range_of_the_like_atoms'_initial-state_shifts_from_this_one_eV": [-0.18, 0.23], "correction_for_the_hole's_images_already_included_eV": 3.32}}, {"line": "O 1s", "atom": "O4", "which_is": "surface O bonded to 2 H and Ga", "atoms_like_it_with_itself": 1, "bond_lengths_ang": {"H": [0.99, 1.02], "Ga": [1.93]}, "hydrogen_bonds": ["donated to Cl, 2.09 Å from the H", "donated to O, 1.61 Å from the H"], "height_over_the_clean_face's_outermost_heavy_atom_ang": 0.0, "binding_energy_eV": {"r²SCAN": 538.2, "HSE06": 538.23, "PBEsol": 538.05}, "in_r²SCAN": {"bader_charge_without_and_with_the_hole_e": [-1.31, -0.85], "correction_for_the_hole's_images_already_included_eV": 3.3}}, {"line": "O 1s", "atom": "O5", "which_is": "surface O bonded to H and Ga", "atoms_like_it_with_itself": 1, "bond_lengths_ang": {"H": [0.97], "Ga": [1.83]}, "hydrogen_bonds": ["accepted from O, 1.60 Å from the H"], "height_over_the_clean_face's_outermost_heavy_atom_ang": -0.1, "binding_energy_eV": {"r²SCAN": 536.08, "HSE06": 536.07, "PBEsol": 536.07}, "in_r²SCAN": {"bader_charge_without_and_with_the_hole_e": [-1.28, -0.79], "correction_for_the_hole's_images_already_included_eV": 3.25}}], "agreement_of_the_functionals": {"shifts_whose_sign_they_agree_on": 2, "shifts_whose_sign_they_disagree_on": 0, "their_mean_span": "0.06 eV, or 2% of the shifts' mean size"}, "clean_face's_top_atoms'_binding_energies_in_r²SCAN_eV": ["O bonded to 2 H and Ga, 0.0 Å deep: 538.25", "O bonded to H and Ga, 0.0 Å deep: 536.27"], "structure": {"about": "In Å, with z along the outward normal. The atoms with lines are numbered, and the rest of the species and the slab's nearest atoms follow.", "cell_ang": [[11.006, 0.0, 0.0], [-5.503, 9.531, 0.0], [0.0, 0.0, 24.0]], "atoms": ["Hf1 0.00 0.00 0.00", "Cl2 -1.19 -1.79 1.11", "O3 0.77 -1.51 -1.37", "O4 -2.27 -3.05 -1.39", "O5 3.40 0.26 -1.43", "Cl -1.13 1.83 1.06", "Cl 1.88 -0.06 1.39", "H 4.11 0.76 -1.01", "H -1.63 -2.74 -0.71", "H 1.53 -2.04 -1.05", "H -3.15 -2.56 -1.21", "H 1.99 1.00 -1.28", "Ga 3.55 0.02 -3.23", "Ga 0.80 -1.59 -3.25", "Ga -1.97 -3.16 -3.29", "O 1.00 1.26 -1.39", "O -1.68 0.14 -1.43", "H -1.88 2.95 -0.75", "O -4.49 -1.69 -1.39", "H -2.78 -5.63 -1.14", "H -2.49 0.50 -1.01", "H -1.09 -5.59 -1.18", "O -4.36 -5.02 -1.40", "O 3.22 -3.01 -1.39", "N 2.61 1.61 -3.89", "H -4.70 0.39 -1.13", "N -2.89 -1.57 -3.87", "N -0.13 -0.02 -3.89", "N -2.88 -4.74 -3.88", "O -1.93 -6.11 -1.39", "N -0.14 -3.18 -3.83"]}, "run_times": ["the ground state of a slab in VASP, in PBEsol and then r²SCAN, with its answer to a field (135 atoms): 1,652 s on 16 vCPUs (AMD EPYC).", "the ground state of a slab in VASP, in PBEsol and then r²SCAN and then HSE06 (135 atoms): 6,974 s on 16 vCPUs (AMD EPYC).", "a core hole of a slab in VASP, in PBEsol and then r²SCAN, 5 runs (135 atoms): 679 to 1,431 s each on 16 vCPUs (AMD EPYC, Intel Xeon).", "a core hole of a slab in VASP, in PBEsol and then r²SCAN and then HSE06, 5 runs (135 atoms): 3,062 to 4,117 s each on 16 vCPUs (AMD EPYC, Intel Xeon)."]}